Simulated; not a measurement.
{"formula": "MnSnTeO6", "space_group": "P321", "property": "piezoelectric response", "method": {"name": "r²SCAN+U (U = 1.7 eV on Mn), from the Berry phases and stresses of strained cells, the Born charges and the vibrations at Γ, at 0 K, with those charges from Berry phases, and with the electronic permittivity in HSE06, in its magnetic order and averaged over that order's domains", "program": "dft", "known_error": "In our tests of r²SCAN on three crystals like wurtzite, d₃₃ was 2 to 20% from the measured one, and a soft crystal's coefficients, or those whose electrons' and atoms' parts largely cancel, can be much further off; none of those tests was on a magnet."}, "notes": ["Perturbation theory here doesn't take r²SCAN with spin, so the electronic permittivity, on which k² and g rest in part, is HSE06's. In our tests HSE06's electronic permittivity was 5% below the measured one in MnO, and 7 to 25% below PBEsol+U's in four oxides.", "The coefficients are the independent ones of one structural domain, in Voigt's notation, with x along a and y in the plane of a and b. e is for a held strain, and d for a free crystal. Both change sign in the inverted crystal.", "The values leave out spin–orbit coupling.", "The remaining notes are on the crystal's structure and ground state.", "In our tests on oxides of divalent Mn or Ni, the gap in r²SCAN with a U was mostly too narrow, by up to 1.8 eV.", "r²SCAN+U can choose the wrong magnetic order, or give one to a crystal that really has none."], "caution": "The crystal's structure or ground state is in some doubt; see the notes after the results.", "structure": {"cell": {"a": 8.827, "c": 4.809}, "sites": [["Mn", "3e", 0.3722, 0, 0], ["Sn", "3f", 0.7006, 0, 0.5], ["Te", "1a", 0, 0, 0], ["Te", "2d", "1/3", "2/3", 0.4913], ["O", "6g", 0.0951, 0.2073, 0.2249], ["O", "6g", 0.1254, 0.5908, 0.2712], ["O", "6g", 0.2243, 0.4548, 0.7144]], "relaxed_in": "r²SCAN+U (U = 1.7 eV on Mn)", "starting_structure": "a calculated one from the Open Quantum Materials Database"}, "values": {"largest_longitudinal_e_C_per_m2": 0.07, "largest_longitudinal_d_pC_per_N": 0.5, "largest_shear_d_pC_per_N": 1.7, "size_of_hydrostatic_d_pC_per_N": 0.0, "largest_longitudinal_g_mV_m_per_N": 4.7, "largest_thickness_coupling_k2_percent": 0.0, "largest_shear_thickness_coupling_k2_percent": 0.1, "largest_clamped_film_e31f_C_per_m2": 0.16, "largest_harvesting_figure_GPa": 0.27, "e_C_per_m2": {"e11": 0.07, "e14": -0.1}, "d_pC_per_N": {"d11": 0.5, "d14": -1.5}, "elastic_constants_GPa": {"C11": 269, "C12": 117, "C13": 109, "C33": 188, "C44": 63.4, "C14": 2.1}}, "ground_state": {"method": "r²SCAN+U", "program": "dft", "energy_above_hull_meV_per_atom": 0, "magnetic_order": "ferrimagnetic", "kind_of_order_is_decided_in_this_method": false}, "notes_on_the_results": {"notes": ["The longitudinal e is largest in size along a, at +0.07 C/m². Of that, −0.01 comes from the electrons with the atoms held, and +0.08 from the atoms' shifts, to which the vibration at 293 cm⁻¹ (58% O, 26% Sn and 12% Te, by kinetic energy) gives +0.21.", "A plate's most nearly longitudinal thickness vibration has a coupling k² of under 0.1%, however the plate is cut. A shear thickness vibration's k² is up to 0.1%, with the normal along (x, y, z) = (0.00, −0.86, 0.50). Its motion is along (x, y, z) = (1.00, 0.00, 0.00), with an e of 0.09 C/m² in size and a stiffness at zero field of 70.9 GPa. The static permittivity along that normal is 10.8.", "In a film that its substrate holds in the plane, the transverse coefficient e₃₁,f, which is the charge on its faces for a stretch in the plane, is up to 0.16 C/m² in size, with the film's normal along a. With that normal, e₃₁,f is −0.16 C/m² for a stretch along (x, y, z) = (0.00, 0.82, 0.57), against +0.04 for one across that. Of the −0.16, −0.07 comes from the electrons with the atoms held, and −0.09 from the atoms' shifts, to which the vibration at 462 cm⁻¹ (89% O, by kinetic energy) gives −0.24. The harvesting figure e₃₁,f²/ε is up to 0.27 GPa, with the normal along a, where the film's relative permittivity is 11.1.", "In size, the largest longitudinal d is 0.5 pC/N, along a. The largest voltage coefficient g of a plate with electrodes on its faces, which is d over the free crystal's permittivity, both along its normal, is 4.7 mV m/N, along a. The largest shear coefficient of any cut is 1.7 pC/N in size, with the field along (x, y, z) = (0.00, 0.96, 0.27), and the shear in the plane normal to the field. The crystal isn't polar, so an equal pressure on all sides gives no polarisation.", "For comparison, the crystal was relaxed again and calculated wholly in PBEsol, with a U of 3.9 eV on Mn. Its volume there is 0.5% larger. Its gap on the k-mesh is then 0.88 eV. That gives a largest longitudinal e of 0.07 C/m² and d of 0.5 pC/N. That relaxation, and any run in PBEsol with phonons or Berry phases, count in this record's times, but not in its values.", "The remaining notes are on the crystal's structure and ground state.", "The magnetic order is undecided, since the lowest states are too close to rank with confidence.", "The gap depends on the order: in r²SCAN+U and on the same k-points, another state, with opposed spins and no net moment, has a gap that is 0.23 eV wider."]}, "run_times": {"this_property": ["r²SCAN+U finite-difference Γ-point phonons with their ground state (27 atoms, 84 k-points, spin-polarised): 32 min on 16 vCPUs (AMD EPYC).", "r²SCAN+U single point with Berry-phase polarisation, 91 runs (27 atoms, spin-polarised): from 36 s (112 k-points) to 2.4 min (200 k-points) on 16 vCPUs, summing to 2.1 h.", "HSE06 single point (27 atoms, 36 k-points, spin-polarised): 1.8 min on 16 vCPUs (AMD EPYC).", "HSE06 DFPT permittivity and Born charges with their ground state (27 atoms, 36 k-points, further k-points of its own for the field's response, spin-polarised): 18 min on 32 vCPUs (AMD EPYC).", "PBEsol+U single point, 2 runs (27 atoms, spin-polarised): 29 s (36 k-points) and 82 s (144 k-points) on 4 vCPUs (Intel Xeon 6975P-C).", "PBEsol+U relaxation (27 atoms, 72 k-points, spin-polarised, 5 steps): 5 s on one H100 GPU.", "PBEsol+U single point with band energies (27 atoms, 144 k-points, bands at 110 k-points, spin-polarised): 60 s on 16 vCPUs (AMD EPYC).", "PBEsol+U single point with band energies (27 atoms, 144 k-points, bands at 5 k-points, spin-polarised): 85 s on 4 vCPUs (Intel Xeon 6975P-C).", "PBEsol+U DFPT Γ-point phonons, permittivity and Born charges with their ground state (27 atoms, 84 k-points, further k-points of its own for the field's response, spin-polarised): 10 min on 16 vCPUs (AMD EPYC).", "PBEsol+U single point with Berry-phase polarisation, 9 runs (27 atoms, 250 k-points, spin-polarised): 51 s to 1.9 min each on 16 vCPUs (AMD EPYC), summing to 12 min.", "Together these used 58 vCPU-hours and 5 s of an H100."]}}